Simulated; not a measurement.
{"material": "amorphous SiO₂/largely crystalline HfO₂ with an oxide layer of 75% Sc and 25% Al", "family": "dipole layers between amorphous silica and largely crystalline hafnia", "design": {"dopant": "Sc", "codopant": "Al", "share": 25}, "added_cations_1e14_per_cm2": {"Al": 1.81, "Sc": 5.44}, "method": "Learned potentials made this structure. NEP89 quenched the two films, and PET-MAD relaxed them, and then, with every mass set to 25 u, melted the middle of the stack at 5000 K, held it at 3200 K for 4.5 ps, cooled it to 1400 K in 9 ps and then to 100 K, and relaxed it. r²SCAN at 500 eV (PAW, Γ point, dipole correction) then relaxed it for up to 12 steps, towards 0.12 eV/Å. Atoms tagged 0 stayed where the potentials put them, and those tagged 2 moved as one body. The undoped stacks' and crystalline oxides' values were calculated beforehand in the DFT code, with the same PAW files. A threshold shift is the vacuum step of a blank, which is the same stack with a layer of HfO₂, less this stack's.", "check_against_measurements": "This method missed its check: for six elements, differences between mean shifts were 0.32 V off, where 0.25 was allowed and predicting no change gives 0.44. That supports a large change's direction, and not its size. The other quantities are unchecked. Measured with Al alone, in other stacks: +40 mV for each 10¹⁴/cm² (Suarez-Segovia et al., IEEE Electron Device Letters), and +0.12 V for 0.56 nm of its oxide (Zheng et al., IEEE Transactions on Electron Devices, 2022). Measured with Sc alone, in other stacks: −0.05 V for a whole film of its oxide, with fixed charge taken out (Adachi et al., ECS Transactions 11(4), 157, 2007).", "limits": "There is no silicon channel, gate metal or fixed charge, and the layer was put at the interface by hand. The potentials have no explicit long-range electrostatics. PET-MAD's energies favour large dipoles more than r²SCAN's do, so it probably exaggerates differences between layers. The slab's free faces can set its gap. The melt's height is fixed by an assumed volume for each oxide, which the added thickness mostly repeats.", "note": "This is one small glass. Its step scatters from glass to glass by 0.6 to 1.2 V, depending on the layer, so only the mean of many is a prediction. A state's shares are as the DFT code divides it among the atoms, and another division would give other shares.", "zero_of_the_shifts": "The blank only adds HfO₂ to HfO₂, which should shift nothing, yet its vacuum step lies 0.26 ± 0.05 V from that of the stack with no layer, for an unknown cause. So the zero of these shifts is unsure by about that much, and those from the blank were mostly more negative than the measured ones. This layer's mean shift is negative from the blank and positive from the stack with no layer, so the calculation doesn't show which way it moves a threshold.", "threshold_shift_of_all_cells_V": {"mean": -0.063, "standard_error": 0.067, "cells": 127, "mean_from_the_stack_with_no_layer": 0.198}, "r2SCAN": {"vacuum_step_hafnia_less_silica_eV": -0.695, "slab_gap_eV": 4.047, "highest_filled_state_shares": {"O": 0.95, "Si": 0.0, "Hf": 0.05, "Sc": 0.0, "Al": 0.0}, "lowest_empty_state_shares": {"O": 0.28, "Si": 0.03, "Hf": 0.02, "Sc": 0.66, "Al": 0.0}, "threshold_shift_V": -0.825, "largest_force_left_eV_per_angstrom": 0.109, "dopants": {"Al": {"effective_coordination_number": 4.43, "oxygen_bond_angstrom": 1.799, "share_of_its_oxygens_on_Si": 0.11, "share_of_its_oxygens_on_Hf": 0.89}, "Sc": {"effective_coordination_number": 4.55, "oxygen_bond_angstrom": 2.05, "share_of_its_oxygens_on_Si": 0.5, "share_of_its_oxygens_on_Hf": 0.5}}, "Si_O_Si_bridges": 43, "oxygens_on_one_Si": 11, "O_O_bonds": 0}, "structure_from_the_learned_potentials": {"cell_angstrom": [10.5, 10.5, 29.0], "elements": "O Si O Si O O O Si O O Si Si O O Si Si O Si O Si O O O O O O Si O O Si Si O Si O O O O O O O O O Si O Si Si Si Si O O O O O O O O Si Si O O O O Si Si O O Si O O O O Si O O Hf O Hf O O O O O O O Hf Hf O Hf O O O O O O O O O O O Hf O Hf O O O Hf Hf O Hf O Hf O O O O Hf O O O O O Hf Hf Hf O Hf O Hf O O O O O Hf Hf O Hf Hf Hf O Hf O Hf O Sc O O O O Sc O O O O O Sc O Al Sc Sc Sc O O Al", "tags": "10011010111001110001011000111001110010000001100101111000100010110011111012112111111111122212211122222221211122212221212122211111222121122221112211111111111111111111", "positions_angstrom": [[5.645, 1.489, 12.502], [8.084, 5.656, 6.707], [2.458, 1.23, 7.904], [2.414, 0.492, 11.6], [3.844, 6.12, 10.075], [4.621, 7.228, 5.612], [2.496, 3.155, 9.906], [8.967, 0.831, 7.292], [4.061, 7.416, 12.169], [5.814, 8.455, 10.72], [3.175, 3.391, 11.326], [7.81, 8.662, 6.909], [7.625, 8.585, 8.542], [8.434, 7.151, 10.547], [2.949, 6.422, 11.54], [6.68, 9.298, 9.668], [8.011, 5.58, 8.336], [2.859, 3.557, 5.874], [8.404, 7.239, 6.38], [8.411, 7.094, 12.176], [5.014, 1.647, 7.35], [8.091, 8.61, 12.642], [1.627, 10.238, 12.81], [6.356, 9.006, 6.277], [0.539, 3.223, 8.072], [4.599, 8.04, 8.076], [5.954, 2.57, 11.397], [9.119, 4.688, 10.571], [8.22, 6.249, 15.5], [5.016, 5.669, 6.026], [3.93, 6.607, 8.502], [7.601, 10.283, 10.597], [1.225, 7.398, 9.248], [2.496, 4.761, 11.935], [9.648, 1.973, 6.343], [4.716, 5.544, 7.604], [1.341, 0.725, 10.388], [10.43, 6.488, 9.06], [6.643, 5.344, 5.942], [5.637, 10.237, 8.866], [2.336, 6.854, 8.26], [2.965, 3.714, 7.486], [6.07, 1.26, 8.497], [7.362, 3.192, 11.953], [6.511, 0.341, 16.558], [10.417, 3.417, 6.553], [4.815, 8.59, 6.546], [8.562, 9.987, 11.862], [9.85, 0.458, 8.586], [9.987, 9.574, 11.085], [0.224, 8.868, 14.538], [3.626, 9.976, 11.213], [1.678, 7.269, 10.81], [3.967, 4.629, 5.28], [7.546, 1.38, 7.85], [0.984, 8.976, 9.151], [4.7, 8.848, 11.85], [3.644, 0.997, 6.761], [3.87, 9.921, 6.331], [9.304, 4.615, 6.322], [4.752, 3.671, 11.394], [1.226, 3.705, 5.571], [8.984, 5.971, 9.569], [8.432, 4.39, 12.024], [8.76, 9.914, 6.504], [3.258, 1.998, 5.515], [0.224, 10.243, 9.74], [6.535, 1.594, 17.588], [6.054, 2.16, 9.833], [7.603, 5.731, 12.517], [8.374, 3.3, 15.922], [2.073, 2.758, 8.438], [6.922, 6.588, 17.969], [3.273, 9.109, 21.899], [10.388, 3.756, 19.348], [8.241, 7.774, 20.067], [1.521, 7.994, 22.184], [9.995, 1.73, 18.099], [5.518, 0.041, 19.699], [10.242, 9.176, 18.889], [1.678, 0.081, 19.706], [3.123, 4.762, 17.998], [4.988, 2.499, 19.993], [3.574, 1.919, 17.803], [3.609, 0.858, 19.59], [3.23, 6.278, 19.507], [7.064, 0.848, 15.084], [10.272, 0.082, 23.287], [8.52, 4.179, 23.713], [5.019, 4.178, 23.72], [0.726, 5.714, 15.229], [8.523, 1.373, 23.662], [1.523, 9.433, 23.711], [1.123, 5.463, 19.385], [10.281, 1.687, 15.158], [1.332, 2.673, 20.119], [10.27, 9.109, 21.898], [8.52, 9.431, 23.713], [5.021, 6.622, 23.663], [3.272, 5.329, 23.289], [10.268, 1.332, 21.702], [3.273, 0.078, 23.29], [1.518, 6.623, 23.656], [8.714, 2.593, 20.128], [1.517, 1.374, 23.66], [10.131, 0.543, 19.672], [10.144, 7.054, 19.495], [0.058, 7.101, 17.47], [6.771, 0.08, 23.289], [3.274, 3.859, 21.898], [8.519, 2.743, 22.187], [1.606, 7.798, 20.092], [6.767, 3.86, 21.9], [3.273, 1.332, 21.707], [5.022, 9.43, 23.716], [1.091, 0.206, 14.794], [6.766, 6.583, 21.707], [5.199, 7.745, 19.987], [6.769, 9.111, 21.897], [8.103, 0.032, 19.683], [10.271, 6.581, 21.703], [8.52, 7.994, 22.187], [6.77, 5.328, 23.291], [7.294, 4.948, 16.68], [8.987, 5.327, 19.556], [6.718, 8.978, 19.189], [5.489, 4.325, 16.359], [1.734, 8.993, 18.323], [1.524, 4.181, 23.713], [3.272, 6.582, 21.706], [5.024, 1.373, 23.665], [9.549, 3.889, 13.084], [8.522, 6.62, 23.657], [4.756, 3.664, 18.106], [6.88, 5.772, 19.706], [10.272, 3.857, 21.898], [5.021, 7.992, 22.188], [1.523, 2.743, 22.186], [10.272, 5.329, 23.286], [2.732, 7.26, 17.836], [6.917, 1.716, 19.542], [6.883, 3.955, 18.612], [5.02, 2.742, 22.19], [6.77, 1.334, 21.705], [0.841, 8.285, 12.687], [9.904, 6.79, 12.798], [3.543, 9.891, 18.18], [2.819, 1.996, 12.12], [7.058, 9.508, 17.288], [9.847, 7.201, 15.584], [4.912, 5.141, 19.672], [0.185, 4.018, 17.344], [1.988, 6.752, 13.055], [4.978, 0.039, 16.103], [8.858, 0.688, 12.836], [0.708, 5.242, 13.377], [2.994, 0.916, 14.92], [9.86, 2.648, 16.616], [5.016, 0.582, 14.118], [8.434, 2.092, 14.168], [1.484, 5.589, 17.161], [5.204, 9.403, 13.247], [1.604, 10.218, 16.639], [3.361, 0.479, 16.699]]}, "structure_after_r2SCAN": {"cell_angstrom": [10.5, 10.5, 29.0], "elements": "O Si O Si O O O Si O O Si Si O O Si Si O Si O Si O O O O O O Si O O Si Si O Si O O O O O O O O O Si O Si Si Si Si O O O O O O O O Si Si O O O O Si Si O O Si O O O O Si O O Hf O Hf O O O O O O O Hf Hf O Hf O O O O O O O O O O O Hf O Hf O O O Hf Hf O Hf O Hf O O O O Hf O O O O O Hf Hf Hf O Hf O Hf O O O O O Hf Hf O Hf Hf Hf O Hf O Hf O Sc O O O O Sc O O O O O Sc O Al Sc Sc Sc O O Al", "tags": "10011010111001110001011000111001110010000001100101111000100010110011111012112111111111122212211122222221211122212221212122211111222121122221112211111111111111111111", "positions_angstrom": [[5.656, 1.445, 12.455], [8.084, 5.656, 6.707], [2.458, 1.23, 7.904], [2.453, 0.479, 11.609], [3.852, 6.111, 10.066], [4.621, 7.228, 5.612], [2.509, 3.147, 9.901], [8.967, 0.831, 7.292], [4.082, 7.402, 12.158], [5.826, 8.426, 10.693], [3.191, 3.382, 11.324], [7.81, 8.662, 6.909], [7.625, 8.585, 8.542], [8.444, 7.145, 10.565], [2.961, 6.416, 11.537], [6.688, 9.302, 9.672], [8.011, 5.58, 8.336], [2.859, 3.557, 5.874], [8.404, 7.239, 6.38], [8.464, 7.088, 12.199], [5.014, 1.647, 7.35], [8.161, 8.612, 12.659], [1.678, 10.233, 12.827], [6.356, 9.006, 6.277], [0.539, 3.223, 8.072], [4.599, 8.04, 8.076], [5.968, 2.559, 11.389], [9.138, 4.682, 10.575], [8.497, 6.169, 15.516], [5.016, 5.669, 6.026], [3.93, 6.607, 8.502], [7.604, 10.274, 10.612], [1.224, 7.4, 9.251], [2.511, 4.755, 11.919], [9.648, 1.973, 6.343], [4.716, 5.544, 7.604], [1.379, 0.704, 10.39], [10.43, 6.488, 9.06], [6.643, 5.344, 5.942], [5.637, 10.237, 8.866], [2.336, 6.854, 8.26], [2.965, 3.714, 7.486], [6.07, 1.26, 8.497], [7.366, 3.204, 11.913], [6.782, 0.301, 16.559], [10.417, 3.417, 6.553], [4.815, 8.59, 6.546], [8.592, 9.991, 11.863], [9.85, 0.458, 8.586], [10.006, 9.576, 11.073], [0.4, 8.814, 14.585], [3.663, 9.961, 11.224], [1.695, 7.264, 10.802], [3.967, 4.629, 5.28], [7.546, 1.38, 7.85], [0.984, 8.976, 9.151], [4.738, 8.824, 11.847], [3.644, 0.997, 6.761], [3.87, 9.921, 6.331], [9.304, 4.615, 6.322], [4.763, 3.659, 11.401], [1.226, 3.705, 5.571], [8.985, 5.969, 9.58], [8.449, 4.375, 12.029], [8.76, 9.914, 6.504], [3.258, 1.998, 5.515], [0.239, 10.249, 9.739], [6.798, 1.545, 17.605], [6.047, 2.169, 9.818], [7.654, 5.727, 12.544], [8.664, 3.244, 15.976], [2.073, 2.758, 8.438], [7.265, 6.554, 17.996], [3.619, 9.0, 21.917], [10.698, 3.651, 19.371], [8.589, 7.693, 20.092], [1.867, 7.886, 22.202], [10.313, 1.645, 18.114], [5.86, -0.06, 19.686], [10.574, 9.083, 18.906], [2.013, -0.032, 19.736], [3.379, 4.59, 18.001], [5.313, 2.4, 20.007], [3.875, 1.793, 17.825], [3.941, 0.74, 19.608], [3.455, 6.086, 19.521], [7.292, 0.84, 15.08], [10.618, -0.027, 23.305], [8.866, 4.07, 23.731], [5.365, 4.07, 23.738], [0.923, 5.658, 15.23], [8.869, 1.265, 23.68], [1.87, 9.324, 23.729], [1.432, 5.351, 19.406], [10.544, 1.628, 15.18], [1.649, 2.57, 20.129], [10.617, 9.0, 21.916], [8.866, 9.322, 23.731], [5.367, 6.513, 23.681], [3.619, 5.22, 23.307], [10.614, 1.223, 21.72], [3.619, -0.03, 23.308], [1.864, 6.514, 23.674], [9.046, 2.495, 20.145], [1.863, 1.266, 23.678], [10.476, 0.445, 19.692], [10.456, 6.952, 19.528], [0.386, 7.003, 17.507], [7.118, -0.029, 23.307], [3.62, 3.75, 21.916], [8.866, 2.635, 22.205], [1.943, 7.678, 20.108], [7.113, 3.751, 21.918], [3.619, 1.224, 21.725], [5.368, 9.321, 23.734], [1.328, 0.118, 14.86], [7.112, 6.474, 21.725], [5.648, 7.642, 20.027], [7.115, 9.002, 21.915], [8.44, -0.053, 19.683], [10.617, 6.473, 21.721], [8.866, 7.886, 22.205], [7.116, 5.219, 23.309], [7.572, 4.89, 16.725], [9.3, 5.241, 19.569], [7.083, 8.882, 19.175], [5.778, 4.264, 16.387], [2.068, 8.867, 18.356], [1.87, 4.072, 23.731], [3.618, 6.474, 21.724], [5.371, 1.264, 23.683], [9.574, 3.862, 13.083], [8.869, 6.512, 23.675], [5.056, 3.553, 18.124], [7.162, 5.719, 19.73], [10.618, 3.748, 21.916], [5.367, 7.883, 22.206], [1.869, 2.635, 22.204], [10.618, 5.22, 23.304], [3.052, 7.114, 17.86], [7.245, 1.618, 19.558], [7.194, 3.9, 18.631], [5.366, 2.633, 22.208], [7.116, 1.225, 21.723], [0.872, 8.279, 12.685], [9.965, 6.775, 12.788], [3.863, 9.768, 18.193], [2.828, 1.992, 12.114], [7.395, 9.486, 17.262], [10.084, 7.169, 15.662], [5.199, 5.055, 19.646], [0.492, 3.934, 17.361], [2.02, 6.745, 13.044], [5.255, -0.032, 16.114], [8.922, 0.71, 12.804], [0.765, 5.217, 13.384], [3.239, 0.809, 14.933], [10.146, 2.58, 16.652], [5.234, 0.517, 14.128], [8.701, 2.079, 14.22], [1.784, 5.493, 17.131], [5.314, 9.346, 13.228], [1.901, 10.083, 16.668], [3.642, 0.36, 16.72]]}, "run_times": ["melt and quench of 2 cells with the learned potential PET-MAD, 64 runs (164 atoms): 2,057 to 5,938 s each on 4 vCPUs (AMD EPYC, Intel Xeon).", "r²SCAN relaxation, 128 runs (164 atoms): 103 to 852 s each on 16 vCPUs (AMD EPYC, Intel Xeon).", "HSE06 single point, 4 runs (164 atoms): 403 to 654 s each on 16 vCPUs (AMD EPYC)."]}